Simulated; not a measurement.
{"formula": "FePt2", "space_group": "I4_1/amd", "property": "magnetic moments under pressure", "method": {"name": "r²SCAN, from cells of slightly less and more volume with the shape and atoms relaxed, at 0 K", "program": "dft", "known_error": "In our tests of r²SCAN on three strongly magnetic metals, the net moment's fall with pressure was within 12% of the measured one in two of them, but three times too small in YFe₂, and in 29 crystals whose d ln m/d ln V was 1 or more, another meta-GGA found no magnetic order in half, and typically differed by a factor of two in the rest."}, "notes": ["The values leave out spin–orbit coupling.", "The remaining notes are on the crystal's structure and ground state.", "r²SCAN puts the magnetic metals Cr, Fe and Co too low in energy beside many of their compounds, so one that has been made can seem unstable, most of all where that element is among its competing phases.", "r²SCAN can give a metal moments that are too large, or that the real one lacks, and can choose the wrong order."], "caution": "Some of these results are doubtful; see the notes after them.", "values": {"log_moment_slope_with_log_volume": 0.51, "hydrostatic_bulk_modulus_GPa": 234}, "structure": {"origin_choice": 2, "cell": {"a": 3.859, "c": 23.273}, "sites": [["Fe", "8e", 0, 0.25, 0.2908], ["Pt", "8e", 0, 0.25, 0.1238], ["Pt", "8e", 0, 0.25, 0.7903]], "relaxed_in": "r²SCAN", "starting_structure": "a calculated one from the Alexandria database"}, "ground_state": {"method": "r²SCAN", "program": "dft", "energy_above_hull_meV_per_atom": 4, "magnetic_order": "ferromagnetic"}, "notes_on_the_results": {"notes": ["With 2% less and more volume (steps of 0.02 in ln V), and the shape and atoms relaxed, in the same magnetic order, the pressure changes by +4.92 and −4.45 GPa, which is a bulk modulus of 234 GPa. Each 1% of volume changes a by 0.32% and c by 0.35%.", "The integral of the spin density's size, which is 1.45 μB per atom, changes by −1.04% when squeezed and by +1.01% when stretched, so d ln m/d ln V is 0.51. The net moment changes by −0.038 and +0.037 μB per formula unit.", "Its elastic constants didn't settle whether the structure is mechanically stable, and these results are for it with its symmetry kept."]}, "run_times": {"this_property": ["r²SCAN relaxation in a fixed cell, 7 runs (12 atoms, 675 k-points, spin-polarised): from 21 s (1 step) to 35 s (4 steps) on 16 vCPUs (AMD EPYC), summing to 3.3 min."]}}